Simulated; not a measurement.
{"material": "amorphous SiO₂/largely crystalline HfO₂ with an oxide layer of 50% Tc and 50% Y, at 3.6×10¹⁴ cations/cm²", "family": "thinner and thicker dipole layers between amorphous silica and largely crystalline hafnia", "design": {"dopant": "Tc", "codopant": "Y", "share": 50, "cations": 4}, "added_cations_1e14_per_cm2": {"Tc": 1.81, "Y": 1.81}, "method": "Learned potentials made this structure. NEP89 quenched the two films, and PET-MAD relaxed them, and then, with every mass set to 25 u, melted the middle of the stack at 5000 K, held it at 3200 K for 4.5 ps, cooled it to 1400 K in 9 ps and then to 100 K, and relaxed it. r²SCAN at 500 eV (PAW, Γ point, dipole correction) then relaxed it for up to 12 steps, towards 0.12 eV/Å. Atoms tagged 0 stayed where the potentials put them, and those tagged 2 moved as one body. The undoped stacks' and crystalline oxides' values were calculated beforehand in the DFT code, with the same PAW files. A threshold shift is the vacuum step of a blank, which is the same stack with a layer of HfO₂, less this stack's. In trials with Tc alone, at eight cations a cell, no chain of bonds joined the silica to the hafnia in 8 of 11 cells. The shift of such a cell is that of two separate faces with the oxide between them, and not of a bonded gate stack. The blank's layer has as many cations as this one. What HSE06 adds to the blank is taken from a blank with eight. No cell was tested for whether bonds still join the silica to the hafnia.", "check_against_measurements": "At this dose the method failed its check. With La, Al and Y, mean shifts from the blank were 0.165 V off, where predicting no shift gives 0.166, though the three came out in the measured order. From the stack with no layer, which wasn't the check's zero, they were 0.05 V off. The measured values were interpolated or scaled from other doses, and the other elements and quantities are unchecked at this one. No measured shift was compared for Tc. Measured with Y alone, in other stacks: −0.14 V for 0.1 nm of its oxide, and −0.22 V for 0.7 nm (Zheng et al., IEEE Transactions on Electron Devices, 2022).", "limits": "There is no silicon channel, gate metal or fixed charge, and the layer was put at the interface by hand. The potentials have no explicit long-range electrostatics. PET-MAD's energies favour large dipoles more than r²SCAN's do, so it probably exaggerates differences between layers. The slab's free faces can set its gap. The melt's height is fixed by an assumed volume for each oxide, which the added thickness mostly repeats.", "note": "This is one small glass. Its step scatters from glass to glass by 0.6 to 1.2 V, depending on the layer, so only the mean of many is a prediction. A state's shares are as the DFT code divides it among the atoms, and another division would give other shares.", "zero_of_the_shifts": "The blank only adds HfO₂ to HfO₂, which should shift nothing, yet its vacuum step lies 0.21 ± 0.05 V from that of the stack with no layer, for an unknown cause. So the zero of these shifts is unsure by about that much, and those from the blank were mostly more negative than the measured ones.", "threshold_shift_of_all_cells_V": {"mean": -0.266, "standard_error": 0.083, "cells": 114, "mean_from_the_stack_with_no_layer": -0.044}, "r2SCAN": {"vacuum_step_hafnia_less_silica_eV": 0.782, "slab_gap_eV": 0.776, "highest_filled_state_shares": {"Si": 0.0, "O": 0.94, "Hf": 0.06, "Tc": 0.0, "Y": 0.0}, "lowest_empty_state_shares": {"Si": 0.01, "O": 0.51, "Hf": 0.01, "Tc": 0.48, "Y": 0.0}, "threshold_shift_V": -1.448, "largest_force_left_eV_per_angstrom": 0.115, "dopants": {"Tc": {"effective_coordination_number": 3.96, "oxygen_bond_angstrom": 1.736, "share_of_its_oxygens_on_Si": 0.12, "share_of_its_oxygens_on_Hf": 0.38}, "Y": {"effective_coordination_number": 4.63, "oxygen_bond_angstrom": 2.206, "share_of_its_oxygens_on_Si": 0.56, "share_of_its_oxygens_on_Hf": 0.56}}, "Si_O_Si_bridges": 44, "oxygens_on_one_Si": 7, "O_O_bonds": 0}, "structure_from_the_learned_potentials": {"cell_angstrom": [10.5, 10.5, 29.0], "elements": "Si O Si O O O O O O Si O O Si O O O Si O O O Si O O O Si O O O O O Si O Si Si Si Si Si Si O O O O O Si Si O O O Si O O Si O Si Si O O Si O Si O O O O Si O O O O O Si O O O O Hf O O O O Hf O O Hf O Hf Hf O O O O O Hf O Hf O Hf O Hf Hf Hf O Hf O Hf O Hf O Hf O O Hf O O Hf O Hf O O O O O O Hf Hf Hf Hf O O O O Hf O O O O O O O O O Hf O O Tc O O Y O Y O O Tc O O O O O", "tags": "11010110011110111000000011111010111100011100100100101001100110111001000112222112122212121111211211121212221122211211221112111221122222221111221211111111111111", "positions_angstrom": [[7.194, 3.654, 14.57], [8.386, 4.705, 13.923], [9.562, 9.841, 6.701], [9.606, 6.494, 12.348], [8.583, 8.67, 6.093], [2.305, 3.162, 12.431], [0.396, 1.273, 11.768], [3.155, 3.699, 8.256], [9.185, 4.072, 5.996], [2.765, 6.756, 11.12], [1.444, 10.026, 9.989], [0.196, 8.962, 11.916], [7.578, 7.518, 9.862], [2.905, 9.26, 7.989], [4.007, 0.033, 10.146], [5.581, 3.722, 9.706], [2.908, 9.471, 9.57], [1.441, 1.63, 7.692], [7.373, 2.01, 6.176], [2.531, 6.176, 7.706], [7.741, 3.559, 6.627], [5.068, 5.57, 7.986], [2.299, 7.861, 5.766], [6.284, 1.317, 8.447], [1.084, 10.322, 11.553], [1.269, 3.003, 9.996], [9.191, 7.533, 10.088], [5.527, 4.872, 12.112], [7.229, 0.121, 12.46], [8.574, 0.166, 7.718], [6.502, 9.188, 12.32], [7.752, 3.458, 8.283], [4.07, 0.148, 11.782], [6.738, 2.644, 9.299], [5.611, 5.09, 10.578], [6.635, 1.612, 12.179], [7.122, 0.737, 7.191], [2.515, 6.272, 6.088], [0.587, 4.054, 7.712], [2.548, 10.446, 12.318], [7.042, 2.518, 13.424], [3.801, 5.625, 10.152], [2.121, 0.061, 5.788], [1.067, 1.28, 6.123], [9.787, 5.06, 13.09], [4.037, 5.784, 5.612], [10.129, 0.573, 5.788], [1.176, 6.729, 10.731], [3.575, 5.255, 8.54], [0.416, 9.106, 7.213], [6.885, 8.182, 13.559], [7.108, 8.424, 6.792], [3.28, 5.034, 15.353], [5.492, 5.781, 6.425], [1.964, 9.177, 6.663], [6.922, 8.529, 10.93], [4.974, 1.485, 12.122], [1.657, 3.068, 8.428], [7.347, 8.009, 8.351], [0.981, 2.835, 11.615], [6.766, 6.108, 10.089], [6.373, 9.893, 6.633], [3.291, 8.103, 10.389], [3.047, 6.308, 12.597], [10.315, 7.476, 11.268], [0.985, 2.749, 5.414], [1.237, 5.369, 5.54], [7.257, 2.147, 10.764], [6.233, 7.219, 6.159], [6.572, 4.59, 6.099], [0.334, 4.105, 6.111], [7.795, 6.654, 15.778], [7.959, 9.386, 15.859], [2.435, 8.152, 21.766], [0.672, 3.219, 23.581], [4.184, 7.039, 22.052], [5.929, 5.632, 21.567], [0.506, 3.862, 16.573], [4.263, 2.429, 16.558], [7.688, 0.412, 23.518], [4.16, 7.845, 18.125], [4.18, 3.223, 23.579], [0.678, 0.41, 23.524], [4.177, 1.788, 22.054], [7.894, 1.534, 19.929], [0.684, 7.036, 22.059], [1.088, 2.739, 18.136], [7.676, 3.222, 23.577], [8.025, 3.281, 15.91], [8.53, 4.793, 17.814], [1.985, 0.8, 14.966], [0.837, 1.586, 19.928], [9.426, 4.371, 23.154], [2.393, 8.552, 15.161], [6.208, 5.408, 19.49], [2.422, 0.375, 21.569], [9.537, 0.44, 19.453], [2.662, 6.475, 17.659], [7.707, 2.744, 18.274], [2.426, 4.371, 23.154], [2.462, 10.483, 19.526], [5.928, 2.903, 21.759], [9.322, 5.412, 19.534], [4.176, 5.662, 23.52], [0.674, 1.785, 22.052], [4.19, 8.471, 23.581], [9.455, 4.894, 16.066], [9.044, 9.299, 18.448], [5.929, 4.372, 23.148], [7.683, 8.471, 23.579], [5.934, 8.155, 21.757], [0.218, 8.328, 18.216], [0.566, 4.292, 19.428], [9.427, 5.631, 21.573], [2.237, 5.524, 19.4], [0.655, 9.58, 19.801], [9.437, 9.624, 23.15], [9.437, 8.153, 21.765], [4.106, 6.698, 19.877], [9.647, 1.948, 18.025], [0.555, 6.827, 19.755], [0.688, 8.468, 23.586], [6.636, 1.19, 17.643], [4.458, 4.315, 16.848], [4.755, 1.125, 17.977], [7.679, 1.787, 22.048], [5.936, 9.621, 23.149], [0.239, 5.383, 14.357], [2.291, 8.842, 18.054], [5.931, 0.379, 21.567], [7.675, 5.664, 23.526], [7.684, 7.038, 22.053], [4.18, 0.412, 23.522], [2.425, 2.899, 21.769], [9.432, 0.378, 21.562], [2.42, 5.627, 21.571], [7.776, 4.135, 19.979], [5.822, 3.704, 18.375], [7.715, 6.736, 19.839], [2.9, 3.971, 18.331], [0.678, 5.66, 23.531], [2.435, 9.621, 23.154], [3.941, 1.541, 19.808], [9.426, 2.906, 21.761], [2.205, 10.064, 16.068], [4.406, 9.636, 18.993], [2.166, 1.008, 17.753], [1.74, 6.445, 15.602], [5.396, 6.15, 17.755], [3.861, 4.334, 13.391], [10.384, 6.665, 16.919], [0.52, 9.73, 16.601], [7.009, 8.111, 15.388], [3.934, 10.224, 16.498], [5.504, 8.208, 16.217], [5.75, 4.266, 14.944], [4.912, 9.41, 12.421], [10.265, 3.863, 12.106]]}, "structure_after_r2SCAN": {"cell_angstrom": [10.5, 10.5, 29.0], "elements": "Si O Si O O O O O O Si O O Si O O O Si O O O Si O O O Si O O O O O Si O Si Si Si Si Si Si O O O O O Si Si O O O Si O O Si O Si Si O O Si O Si O O O O Si O O O O O Si O O O O Hf O O O O Hf O O Hf O Hf Hf O O O O O Hf O Hf O Hf O Hf Hf Hf O Hf O Hf O Hf O Hf O O Hf O O Hf O Hf O O O O O O Hf Hf Hf Hf O O O O Hf O O O O O O O O O Hf O O Tc O O Y O Y O O Tc O O O O O", "tags": "11010110011110111000000011111010111100011100100100101001100110111001000112222112122212121111211211121212221122211211221112111221122222221111221211111111111111", "positions_angstrom": [[7.36, 3.618, 14.506], [8.504, 4.669, 13.824], [9.562, 9.841, 6.701], [9.642, 6.481, 12.282], [8.583, 8.67, 6.093], [2.4, 3.089, 12.363], [0.438, 1.251, 11.76], [3.155, 3.699, 8.256], [9.185, 4.072, 5.996], [2.802, 6.732, 11.127], [1.477, 10.017, 9.978], [0.248, 8.938, 11.895], [7.625, 7.489, 9.847], [2.905, 9.26, 7.989], [4.053, 0.008, 10.122], [5.586, 3.705, 9.698], [2.938, 9.451, 9.576], [1.441, 1.63, 7.692], [7.373, 2.01, 6.176], [2.531, 6.176, 7.706], [7.741, 3.559, 6.627], [5.068, 5.57, 7.986], [2.299, 7.861, 5.766], [6.284, 1.317, 8.447], [1.128, 10.305, 11.548], [1.286, 2.974, 9.977], [9.241, 7.542, 10.037], [5.611, 4.912, 12.077], [7.299, 0.086, 12.384], [8.574, 0.166, 7.718], [6.555, 9.159, 12.318], [7.752, 3.458, 8.283], [4.128, 0.131, 11.759], [6.747, 2.638, 9.296], [5.669, 5.087, 10.545], [6.709, 1.579, 12.14], [7.122, 0.737, 7.191], [2.515, 6.272, 6.088], [0.587, 4.054, 7.712], [2.603, 10.424, 12.278], [7.139, 2.487, 13.359], [3.823, 5.615, 10.136], [2.121, 0.061, 5.788], [1.067, 1.28, 6.123], [9.885, 5.051, 13.018], [4.037, 5.784, 5.612], [10.129, 0.573, 5.788], [1.221, 6.715, 10.693], [3.575, 5.255, 8.54], [0.416, 9.106, 7.213], [6.961, 8.214, 13.591], [7.108, 8.424, 6.792], [3.43, 4.911, 15.24], [5.492, 5.781, 6.425], [1.964, 9.177, 6.663], [6.95, 8.443, 10.947], [5.046, 1.465, 12.083], [1.657, 3.068, 8.428], [7.347, 8.009, 8.351], [1.044, 2.8, 11.597], [6.842, 6.059, 10.007], [6.373, 9.893, 6.633], [3.326, 8.082, 10.387], [3.08, 6.24, 12.586], [10.363, 7.468, 11.227], [0.985, 2.749, 5.414], [1.237, 5.369, 5.54], [7.315, 2.138, 10.727], [6.233, 7.219, 6.159], [6.572, 4.59, 6.099], [0.334, 4.105, 6.111], [8.118, 6.684, 15.664], [8.417, 9.401, 15.699], [2.69, 8.016, 21.612], [0.926, 3.083, 23.427], [4.438, 6.902, 21.899], [6.184, 5.496, 21.413], [0.742, 3.71, 16.417], [4.5, 2.364, 16.369], [7.943, 0.276, 23.364], [4.424, 7.725, 18.023], [4.434, 3.087, 23.425], [0.933, 0.274, 23.37], [4.432, 1.652, 21.9], [8.124, 1.385, 19.757], [0.938, 6.9, 21.905], [1.328, 2.6, 18.005], [7.93, 3.085, 23.423], [8.237, 3.179, 15.783], [8.73, 4.711, 17.675], [2.15, 0.716, 14.856], [1.081, 1.457, 19.766], [9.681, 4.235, 23.0], [2.639, 8.461, 14.974], [6.484, 5.274, 19.344], [2.677, 0.239, 21.415], [9.776, 0.305, 19.308], [2.94, 6.346, 17.505], [7.934, 2.596, 18.122], [2.68, 4.234, 23.0], [2.738, 10.365, 19.38], [6.182, 2.767, 21.605], [9.576, 5.278, 19.4], [4.431, 5.526, 23.366], [0.928, 1.649, 21.898], [4.445, 8.335, 23.427], [9.716, 4.763, 15.977], [9.287, 9.156, 18.298], [6.183, 4.236, 22.994], [7.938, 8.335, 23.425], [6.189, 8.019, 21.604], [0.477, 8.217, 18.075], [0.807, 4.17, 19.262], [9.681, 5.495, 21.419], [2.475, 5.411, 19.258], [0.922, 9.456, 19.622], [9.691, 9.488, 22.996], [9.692, 8.017, 21.612], [4.34, 6.586, 19.731], [9.884, 1.818, 17.874], [0.812, 6.702, 19.602], [0.943, 8.332, 23.432], [6.865, 1.073, 17.437], [4.658, 4.239, 16.749], [4.98, 1.033, 17.778], [7.934, 1.651, 21.894], [6.191, 9.484, 22.995], [0.389, 5.363, 14.235], [2.566, 8.735, 17.84], [6.186, 0.242, 21.413], [7.929, 5.528, 23.372], [7.938, 6.902, 21.899], [4.435, 0.276, 23.368], [2.68, 2.763, 21.615], [9.687, 0.242, 21.409], [2.675, 5.491, 21.417], [8.035, 3.994, 19.83], [6.054, 3.581, 18.224], [7.973, 6.601, 19.686], [3.127, 3.844, 18.204], [0.932, 5.524, 23.377], [2.69, 9.485, 23.0], [4.168, 1.436, 19.619], [9.68, 2.77, 21.607], [2.44, 9.957, 15.92], [4.651, 9.535, 18.832], [2.424, 0.878, 17.589], [1.968, 6.395, 15.455], [5.658, 6.045, 17.604], [3.987, 4.205, 13.348], [10.646, 6.523, 16.805], [0.755, 9.608, 16.463], [7.358, 8.167, 15.382], [4.183, 10.172, 16.278], [5.971, 8.329, 16.373], [5.939, 4.257, 14.878], [4.967, 9.394, 12.395], [10.354, 3.858, 12.029]]}, "run_times": ["melt and quench of 2 cells with the learned potential PET-MAD, 64 runs (158 atoms): 2,080 to 5,128 s each on 4 vCPUs (AMD EPYC, Intel Xeon).", "r²SCAN relaxation, 128 runs (158 atoms): 125 to 677 s each on 16 vCPUs (AMD EPYC, Intel Xeon).", "HSE06 single point, 3 runs (158 atoms): 720 to 1,061 s each on 16 vCPUs (AMD EPYC)."]}